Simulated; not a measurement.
{"formula": "SrIn6Sn5", "space_group": "Immm", "property": "optical response and colour of a metal", "method": {"name": "r²SCAN", "program": "dft", "known_error": "In our tests on 21 metals, its reflectance near 633 nm missed the measured one by 4 percentage points in the median, but by 19 to 28 in copper, TiN and AuAl₂, and in an earlier test by 38 in VN."}, "notes": ["The spectrum is that of independent particles, without local fields or spin–orbit coupling. The free electrons' damping isn't calculated, but taken as 0.1 eV. The transitions between bands are smeared by 0.1 eV, and their lifetimes, which would smooth peaks and dips, are left out.", "A reflectance is a flat surface's at normal incidence, and the colour is that of its mirror reflection in daylight. They and ε are means over polarisations. The film is free-standing and has that mean ε, and the sunlight is AM1.5G. The sphere is far smaller than the wavelength, and a value for a range is a mean over photon energy.", "The lowest plasmon is taken as the first energy at which ε₁ rises through zero with an ε₂ under 2, or under 5 if that zero is sharp. The strongest peak of energy loss can lie far higher. Over 8 eV ε₁ often grazes zero, so the plasmon can be many eV wide, and another zero could have counted. Its energy hasn't been tested against measurement.", "The remaining notes are on the crystal's structure and ground state.", "r²SCAN puts grey tin, the reference for Sn, about 0.1 eV per atom too far below white tin, the metal (against the real difference in Mehl et al., arXiv:2010.07168). So a metal's formation energy can be about 0.1 eV too high for each Sn atom, as our fit to measured intermetallics also finds, with a wide scatter. That changes its energy above the hull only where elemental Sn is a competing phase."], "structure": {"cell": {"a": 4.387, "b": 10.287, "c": 14.745}, "sites": [["Sr", "2a", 0, 0, 0], ["In", "4h", 0, 0.2321, 0.5], ["In", "8l", 0, 0.2477, 0.1691], ["Sn", "2d", 0.5, 0, 0.5], ["Sn", "4i", 0, 0, 0.3432], ["Sn", "4j", 0.5, 0, 0.1914]], "relaxed_in": "r²SCAN", "starting_structure": "a calculated one from the Alexandria database"}, "values": {"unscreened_plasma_energy_of_free_electrons_eV": 5.4, "least_unscreened_plasma_energy_over_polarisations_eV": 4.94, "polarisation_of_plasmon_and_onset": "along a", "lowest_plasmon_eV": 11.82, "interband_onset_eV": null, "reflectance_percent": {"450 nm": 82, "550 nm": 81, "633 nm": 79, "650 nm": 78}, "permittivity_at_633_nm": {"ε1": -30, "ε2": 33}, "interband_ε2": {"0.5 eV": 171, "0.75 eV": 105, "1 eV": 75, "1.25 eV": 55, "1.5 eV": 45, "2 eV": 31, "3 eV": 9.4, "5 eV": 1.8}, "plasmonic_quality_−ε1/ε2_at_633_nm": 0.91, "colour_CIELAB": {"L*": 92, "a*": -1, "b*": -1, "C*": 1}, "sunlight_absorbed_by_an_opaque_piece_percent": 19, "daylight_through_a_10_nm_film_percent": 11, "width_of_hyperbolic_range_eV": 0.0, "absorption_of_a_small_sphere_in_water_um2_per_um3": {"400 to 700 nm": 6.1, "700 to 1350 nm": 2.0}, "mean_interband_ε2_from_800_to_2500_nm": 82}, "ground_state": {"method": "r²SCAN", "program": "dft", "energy_above_hull_meV_per_atom": 117, "magnetic_order": "none"}, "notes_on_the_results": {"notes": ["The free electrons' plasma energy is 5.40 eV (6.0 along a, 5.2 along b and 4.9 along c). The plasmon is given for light polarised along a, where the crystal conducts best. With the transitions between bands, the lowest plasmon lies at 11.82 eV, where that polarisation's ε₁ rises through zero and ε₂, with the free electrons' part, is 0.14.", "For light polarised along a, the ε₂ of the transitions between bands is already over 1 at 0.3 eV, the lowest energy that is looked at, so no onset is given. A clear window, in which it stays under 1 just above the plasmon, is looked for only where the plasmon lies under 5 eV.", "At 633 nm, depending on the polarisation, it reflects 82% along a, 76% along b and 78% along c, a contrast of 6 points.", "The absorption of a small sphere of it in water has no strong, clear peak between 0.5 and 5 eV, but rises to 90 μm² per μm³ by 5 eV. The sphere's plasmon needs ε₁ near −3.5 and a small ε₂."]}, "run_times": {"this_property": ["r²SCAN single point with independent-particle optics (12 atoms, 216 k-points, 108-point k-mesh for the optics, 178 bands, k·p interpolation between the k-points): 2.6 min on 4 vCPUs (AMD EPYC)."]}}